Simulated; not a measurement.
{"formula": "Ba2CoSi2O7", "space_group": "C2/c", "property": "band gap and magnetic moments under pressure", "method": {"name": "r²SCAN+U (U = 2.3 eV on Co), from cells of slightly less and more volume with the shape and atoms relaxed, at 0 K", "program": "dft", "known_error": "In our tests of r²SCAN on nine mostly stiff crystals without moments, the gap's dE/d ln V was on average 1.0 eV from the measured one and its dE/dP 7 meV per GPa, though a soft crystal's error per GPa can be many times that, and those tests say nothing of a magnet's slopes."}, "notes": ["The remaining notes are on the crystal's structure and ground state.", "In our tests on oxides, the gap in r²SCAN with a U missed measured ones by 0.5 eV on average, and was about as often too wide as too narrow.", "r²SCAN+U can choose the wrong magnetic order, or give one to a crystal that really has none."], "caution": "Some of these results are doubtful; see the notes after them.", "values": {"gap_slope_with_pressure_meV_per_GPa": null, "gap_slope_with_log_volume_eV": null, "least_direct_gap_slope_with_log_volume_eV": -0.33, "log_moment_slope_with_log_volume": 0.01, "hydrostatic_bulk_modulus_GPa": 81.3}, "structure": {"cell": {"a": 8.469, "b": 10.742, "c": 8.485, "beta": 111.44}, "sites": [["Ba", "8f", 0.2265, 0.0419, 0.4737], ["Co", "4e", 0, 0.7423, 0.25], ["Si", "8f", 0.1135, 0.2823, 0.1378], ["O", "4e", 0, 0.3332, 0.25], ["O", "8f", 0.0272, 0.353, 0.9565], ["O", "8f", 0.1099, 0.1329, 0.1321], ["O", "8f", 0.2001, 0.1563, 0.7637]], "relaxed_in": "r²SCAN+U (U = 2.3 eV on Co)", "starting_structure": "a measured one from the Crystallography Open Database"}, "ground_state": {"method": "r²SCAN+U", "program": "dft", "energy_above_hull_meV_per_atom": 0, "band_gap_eV": 3.94, "magnetic_order": "antiferromagnetic"}, "notes_on_the_results": {"notes": ["With 2% less and more volume (steps of 0.02 in ln V), and the shape and atoms relaxed, in the same magnetic order, the pressure changes by +1.69 and −1.56 GPa, which is a bulk modulus of 81.3 GPa. Each 1% of volume changes a by 0.28%, b by 0.36% and c by 0.26%, and the angles too.", "The r²SCAN+U gap changes by +32 meV when squeezed and by −49 meV when stretched. Those make no single slope, as the bottom of the conduction bands moves to another k-point when squeezed. The squeezed side alone gives a dE/d ln V of −1.58 eV and the stretched side −2.43, and neither counts as a result.", "The least direct gap changes by +3 meV when squeezed and by −10 meV when stretched, so its dE/d ln V is −0.33 eV and its dE/dP is 4.0 meV per GPa. The two sides differ, so that slope is rough.", "The integral of the spin density's size, which is 0.25 μB per atom, changes by −0.03% when squeezed and by +0.03% when stretched, so d ln m/d ln V is 0.01.", "A slope of under 1 eV in the volume is within the method's error, so even its sign is unsure."]}, "run_times": {"this_property": ["r²SCAN+U relaxation in a fixed cell, 7 runs (24 atoms, 120 k-points, spin-polarised): from 64 s (2 steps) to 2.4 min (5 steps) on 16 vCPUs (AMD EPYC), summing to 12 min.", "r²SCAN+U single point with band energies, 3 runs (24 atoms, 120 k-points, spin-polarised): from 61 s (bands at 58 k-points) to 1.8 min (bands at 57 k-points) on 16 vCPUs (AMD EPYC), summing to 3.9 min.", "Together these used 4.2 vCPU-hours."]}}